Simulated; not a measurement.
{"formula": "AsP2O7", "space_group": "P1", "property": "Pockels effect", "method": {"name": "r²SCAN perturbation theory for χ⁽²⁾, the Raman tensors, the Born charges and the vibrations at Γ, in a clamped cell at 0 K and at low optical frequency", "program": "The DFT code, with our own scripts for combining those by Veithen, Gonze and Ghosez's formula", "known_error": "In our tests on ten bulk crystals with gaps over 1.5 eV in r²SCAN, a main entry was typically 16% from the measured one and 0.6 to 1.3 times it, but three or four times off against films of AlN and GaN, and other entries were rougher."}, "notes": ["r is in Voigt's notation, with x along a and y in the plane of a and b. Symmetry gives the entries that aren't listed, and all change sign in the inverted crystal.", "Each largest value is over all polarisations of the light and directions of the field. The field's sense, which isn't given, is the one that makes r positive, and its parts' signs follow that.", "A field E changes the refractive index n by −n³rE/2.", "The electrons' and the ions' parts are given for the six largest entries only.", "The remaining notes are on the crystal's structure and ground state.", "The gap in r²SCAN is typically 20 to 30% too narrow, by our tests."], "structure": {"cell": {"a": 4.667, "b": 6.899, "c": 8.145, "alpha": 88.26, "beta": 89.16, "gamma": 72.87}, "sites": [["As", "1a", 0, 0, 0], ["As", "1a", 0.4807, 0.5653, 0.5154], ["P", "1a", 0.0272, 0.3782, 0.7637], ["P", "1a", 0.4215, 0.1995, 0.1957], ["P", "1a", 0.6228, 0.7565, 0.8367], ["P", "1a", 0.8432, 0.8276, 0.3274], ["O", "1a", 0.07, 0.1634, 0.8404], ["O", "1a", 0.0776, 0.8184, 0.4505], ["O", "1a", 0.1449, 0.1231, 0.1585], ["O", "1a", 0.3116, 0.4317, 0.7615], ["O", "1a", 0.331, 0.4066, 0.2543], ["O", "1a", 0.3778, 0.8229, 0.9667], ["O", "1a", 0.5118, 0.7703, 0.6611], ["O", "1a", 0.6045, 0.0475, 0.3353], ["O", "1a", 0.6259, 0.1647, 0.039], ["O", "1a", 0.6716, 0.6709, 0.3477], ["O", "1a", 0.7931, 0.5304, 0.8862], ["O", "1a", 0.8488, 0.8806, 0.8382], ["O", "1a", 0.8751, 0.3953, 0.5975], ["O", "1a", 0.9499, 0.8081, 0.1441]], "relaxed_in": "r²SCAN", "starting_structure": "a guess, made by putting other elements into another crystal's structure, and relaxing or resizing it with learned potentials"}, "values": {"largest_r_pm_per_V": 10.3, "largest_n3r_pm_per_V": 54.6, "largest_n3r_over_the_permittivity_along_the_field_pm_per_V": 6.3, "of_the_largest_r": {"light_polarised": "at θ = 50° from z and φ = −156° from x", "field": "at θ = 70° from z and φ = −175° from x", "electrons_part_pm_per_V": 2.87, "ions_part_pm_per_V": 7.44, "clamped_permittivity_along_the_field": 9.56, "vibrations_that_give_most": [{"frequency_cm-1": 91, "part_pm_per_V": 2.64, "kinetic_energy": "71% on O and 23% on As"}, {"frequency_cm-1": 170, "part_pm_per_V": 1.53, "kinetic_energy": "71% on O, 16% on As and 13% on P"}]}, "of_the_largest_n3r_over_the_permittivity": {"light_polarised": "at θ = 42° from z and φ = 46° from x", "field": "at θ = 50° from z and φ = 72° from x", "refractive_index": 1.733, "r_pm_per_V": 8.65, "electrons_part_pm_per_V": 1.27, "ions_part_pm_per_V": 7.38, "clamped_permittivity_along_the_field": 7.13, "vibrations_that_give_most": [{"frequency_cm-1": 61, "part_pm_per_V": 1.16, "kinetic_energy": "67% on O and 26% on P"}, {"frequency_cm-1": 221, "part_pm_per_V": 1.13, "kinetic_energy": "48% on O, 36% on As and 15% on P"}]}, "r_pm_per_V": {"r11": 7.7, "r31": 7.58, "r53": 4.58, "r21": 4.4, "r43": 3.42, "r33": 3.27, "r42": 2.29, "r23": 2.03, "r62": 1.84, "r51": -1.64, "r13": 1.45, "r61": 1.29, "r32": 1.22, "r41": -0.72, "r63": -0.68, "r52": -0.37, "r22": 0.34, "r12": 0.07}, "electrons_parts_pm_per_V": {"r11": 0.88, "r31": 1.84, "r53": 1.81, "r21": 0.51, "r43": 0.47, "r33": -0.28}, "ions_parts_pm_per_V": {"r11": 6.82, "r31": 5.74, "r53": 2.77, "r21": 3.89, "r43": 2.95, "r33": 3.54}, "refractive_indices_for_light_polarised": {"at θ = 68° from z and φ = 106° from x": 1.687, "at θ = 41° from z and φ = −137° from x": 1.742, "at θ = 57° from z and φ = 1° from x": 1.76}}, "ground_state": {"method": "r²SCAN", "program": "dft", "energy_above_hull_meV_per_atom": 3, "magnetic_order": "none"}, "notes_on_the_results": {"notes": ["The electrons' response keeps r²SCAN's own gap, which is about 3.2 eV on its k-mesh, though a mesh can miss the band edges. The cell is clamped, as above its acoustic resonances, so the part that a piezoelectric strain adds is left out.", "The product n³r is largest for about the same light and field as r."]}, "run_times": {"this_property": ["r²SCAN DFPT Raman tensors and χ⁽²⁾ with their ground state (20 atoms, 24 k-points, 45-point k-mesh for the density and further k-points of its own for the field's response): 2.1 min on 16 vCPUs (AMD EPYC).", "r²SCAN DFPT Γ-point phonons, permittivity and Born charges with their ground state (20 atoms, 48 k-points, further k-points of its own for the field's response): 76 s on 16 vCPUs (AMD EPYC).", "Together these used 54 vCPU-minutes."]}}